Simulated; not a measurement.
{"formula": "Pb2PaVO6", "space_group": "P2_1/c", "property": "magnetic ground state among collinear orders", "method": {"name": "r²SCAN", "program": "dft", "known_error": "On insulators without a U in our tests, it told rightly whether a magnet has a net moment or is an antiferromagnet in 124 of 135, missed measured ordered moments by 0.4 μB on average, and gave an order to 9 of 22 that really have none. Its competing phases and elements may have used any of our builds. Put on one zero, their energies agreed within 0.13 meV per atom in nine of ten, but about one magnetic run in fifty ended in another state."}, "notes": ["The moments are spins alone, and a site's is that within a sphere whose radius is about 0.4 of its atom's shortest bond.", "The values with spin–orbit coupling rest on a further run, with no atom moved and the spins started along c. All the others leave it out.", "Few compounds of Pa have been made, so a missing competing phase is likelier than usual."], "caution": "Some of these results are doubtful; see the notes after them.", "values": {"magnetic_order": "antiferromagnetic", "kind_of_order_is_decided_in_this_method": false, "net_moment_μB_per_formula_unit": 0.0, "site_moments_μB": {"V": [1.48, -1.48]}, "with_spin_orbit": {"sizes_of_spin_moments_μB": {"V": 1.48}}, "without_it_on_the_same_k_points": {"sizes_of_spin_moments_μB": {"V": 1.48}}, "list_of_orders": [{"order": "the ground state's order (spins opposed in none of the V–V pairs at 5.77 Å, none at 5.81 Å and all at 5.84 Å)", "energy_meV_per_magnetic_atom": -8.8}, {"order": "spins opposed in none of the V–V pairs at 5.77 Å, all at 5.81 Å and all at 5.84 Å", "energy_meV_per_magnetic_atom": -8.1}, {"order": "spins opposed in none of the V–V pairs at 5.77 Å, none at 5.81 Å and half at 5.84 Å", "energy_meV_per_magnetic_atom": -4.3}, {"order": "spins opposed in all of the V–V pairs at 5.77 Å, none at 5.81 Å and half at 5.84 Å", "energy_meV_per_magnetic_atom": -4.0}, {"order": "parallel spins", "energy_meV_per_magnetic_atom": 0}]}, "structure": {"cell": {"a": 5.809, "b": 5.769, "c": 10.167, "beta": 123.1}, "sites": [["Pb", "4e", 0.2854, 0.0397, 0.7591], ["Pa", "2a", 0, 0, 0], ["V", "2d", 0.5, 0, 0.5], ["O", "4e", 0.204, 0.1994, 0.4838], ["O", "4e", 0.2978, 0.7127, 0.4892], ["O", "4e", 0.3117, 0.0208, 0.2563]], "relaxed_in": "r²SCAN", "starting_structure": "a calculated one from the Alexandria database"}, "ground_state": {"method": "r²SCAN", "program": "dft", "energy_above_hull_meV_per_atom": 111}, "notes_on_the_results": {"notes": ["A second start reached a lower form with another magnetic state, so the kind of order isn't decided.", "By their coarse meshes of k-points, the list's energies can be several meV off.", "Started from a learned potential's guess instead, DFT relaxes the crystal into another form, with space group C2/m and 14.18 Å³ per atom, which is 3 meV per atom lower. That form is ferromagnetic, with moments of up to 1.48 μB within atomic spheres.", "Spins are parallel out to 5.81 Å, and opposed in all of the V–V pairs at 5.84 Å and in all at 5.97 Å. The spins form alternating (001) layers, 4.3 Å apart.", "This is the lowest state found from nine collinear starts. The list's distances and energies, per V, are from rougher runs with fewer k-points, on the structure relaxed from parallel spins. With the full k-points, and relaxed only where that promised a gain, this state lies 8.8 meV per V below parallel spins. Relaxing this order promised next to no gain, so its structure is the one to which the parallel start relaxed. The list leaves out further states, from −3.9 up.", "Without a U, the gap in r²SCAN of a compound with moments on an open d shell can be several times too narrow."]}}